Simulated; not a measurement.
{"formula": "La", "space_group": "P6_3/mmc", "property": "relaxed structure and ground state", "method": {"name": "rev-vdW-DF2", "program": "VASP 6.6.1", "in_general": "The crystal is relaxed with density functional theory in VASP, a plane-wave PAW code, using rev-vdW-DF2, a nonlocal van der Waals functional, with spin. DFT starts from a learned potential's guess (PET-MAD or PET-OMat) where that lies near the starting structure, and from the starting structure too where the guess goes far. A few collinear magnetic orders are tried wherever a moment survives, and the relaxation keeps the starting symmetry unless such an order lowers it. All this is at 0 K, for perfectly ordered crystals, without zero-point energy, spin–orbit coupling or a Hubbard U. VASP gives the energies, forces and stresses, and our own optimiser moves the atoms and the cell, with the stress corrected for the finite cutoff."}, "notes": ["Formation energy: 0.000 eV per atom, from double hcp La (space group P6_3/mmc)."], "values": {"volume_Å3_per_atom": 35.15, "density_g_per_cm3": 6.56, "formation_energy_eV_per_atom": 0.0, "band_gap_eV": 0.0, "magnetic_order": "none"}, "structure": {"cell": {"a": 3.702, "c": 11.847}, "sites": [["La", "2a", 0, 0, 0], ["La", "2c", "1/3", "2/3", 0.25]], "relaxed_in": "rev-vdW-DF2", "starting_structure": "a measured one from the Crystallography Open Database", "before_relaxation": {"space_group": "P6_3/mmc", "cell": {"a": 3.77, "c": 12.159}, "sites": [["La", "2a", 0, 0, 0], ["La", "2c", "1/3", "2/3", 0.25]]}}, "measured": ["Measured at an unlisted temperature: a = 3.770 Å and c = 12.159 Å (Wyckoff, Crystal Structures, volume 1, 1963; COD 9008525). The relaxed volume is 6.0% smaller."], "notes_on_the_results": {"notes": ["Relaxed La: space group P6_3/mmc, 4 atoms in the primitive cell, 35.15 Å³ per atom, 6.56 g/cm³", "Neighbours: La1 has 12 La (6 at 3.65 and 6 at 3.70 Å) [cuboctahedron]. La2 has 12 La (6 at 3.65 and 6 at 3.70 Å) [anticuboctahedron].", "Magnetism: no moments. No lower state came from starting with parallel or opposed spins.", "Band gap (rev-vdW-DF2): none, so it is a metal. The density of states at the Fermi level, averaged over about 0.1 eV, is 1.66 per eV per atom."]}, "run_times": {"this_calculation": ["VASP, rev-vdW-DF2 single point, 7 runs (light settings): from 23 s (4 atoms, 50 k-points, spin-polarised) to 2.6 min (8 atoms, 150 k-points, spin-polarised) on 16 vCPUs, summing to 5.8 min.", "The learned potential PET-OMat, finite-difference Hessian to precondition DFT's relaxation, 2 runs (4 atoms): 11 to 13 s each on 4 vCPUs (AMD EPYC).", "VASP, rev-vdW-DF2 relaxation, 2 runs (4 atoms, 4 steps): 2.3 min (192 k-points) and 4.3 min (1,125 k-points) on 16 vCPUs (AMD EPYC).", "VASP, rev-vdW-DF2 single point with band energies (4 atoms, 484 k-points, bands at 90 k-points): 71 s on 16 vCPUs (AMD EPYC).", "Together these used 3.7 vCPU-hours."]}}